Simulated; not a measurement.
{"material": "Pd5SnSi", "space_group": "P4/mmm (123)", "method": "Plane-wave PAW DFT in our DFT code, on a perfect, fully ordered crystal, which may really be disordered, or stable only at another pressure or temperature. The main method, r²SCAN, relaxed it at 0 K within its space group, and searched its primitive cell for a lower electronic or magnetic state. Its Fermi surface is in r²SCAN, PBEsol, LAK (the meta-GGA of Lebeda, Aschebrock and Kümmel), HSE06 and r²SCAN with spin–orbit coupling, all from that structure and any moments, with no further search. Spin–orbit coupling is left out unless it's named. The interpolated bands were cut into sheets at a row of energies, for a thermal mean at 295 K, and Chambers's formula was summed over the electrons' semiclassical orbits on them, without magnetic breakdown. Except in any section on phonons, the scattering isn't calculated. Every state is assumed to have either the same mean free path λ or the same relaxation time, whose size then cancels from the weak-field Hall coefficient.", "definitions": "The Hall tensor R is that of E = (R B) × J, and is negative for electrons. Its mean is a third of its trace. The Hall density is 1/|eR|, from that mean, and counts the carriers only for a single round pocket. ρλ is the resistivity times an equal path, and its mean is that of the mean conductivity. The Hall mobility is the size of the mean R over the mean resistivity, so in an anisotropic metal it mixes directions. It's left out where the anisotropy is extreme, or puts it above the mobility for every choice of axes. The ballistic conductance is per area of the named plane. x lies along a, y in the plane of a and b, and z at right angles to both.", "tests": "Our tests, as shares of a Hall tensor's largest component (or of 0.5e-10 m³/C, if that is more), for assumed scattering: in the main method, finer meshes and sheets moved about 4,000 metals' tensors at 0 K by a median 0.3%, about one in 100 by over 10%, and the worst by 56%. Our own sum over the triangles stands in for the orbits where the usual sheets failed, where ρλ differs over tenfold between directions, or where the tensors at 0 and 295 K lie very far apart. In PBEsol, VASP with BoltzTraP2 repeated 131 cells of up to 8 atoms within a median 2.5% for equal paths and 5% for equal times, though a tenth were over about 20% off, and the worst 73%. The finer settings moved the mean transverse magnetoresistance at 100 T nm by a median 0.3% of itself and up to 20%, where it's over 0.001%. HSE06's k-mesh is twice as coarse as the others', and neither it nor the phonons' meshes were tested.", "lab_check": "Our Hall coefficients missed their lab check, which was fixed beforehand for equal paths. In 15 nonmagnetic compounds at room temperature, two of them silicides and none an aluminide, the main method's differed from the measured ones by a median 59%, with one sign wrong, and 5 of 14 elements' signs were wrong too. For equal times the compounds' differed by 57%, with no sign wrong. With the phonons' own scattering they differed by 39%, with no sign wrong, in the 14 that gave a value. Most of the measurements are of films or were read off figures, and three doubtful ones were left out. Other studies of three of our worst misses, which we looked for only afterwards, differ from those used by up to tenfold and lie nearer to ours, so these figures may overstate our errors up to twofold.", "doubts": ["Some of these results are doubtful; see the notes after them."], "with_the_phonons'_scattering": {"method": "The linearised Boltzmann equation was solved at 295 K, at each functional's own 0 K lattice and without spin–orbit coupling, with harmonic phonons and their couplings from density-functional perturbation theory. It leaves out thermal expansion, anharmonicity, defects and all other scattering. The mean free path is ρλ over the resistivity, averaged over three axes.", "by_method": {"r²SCAN": {"Hall_coefficient_1e-10_m3_C": {"field along a": 4.98, "field along c": 0.821, "mean": 3.6}, "resistivity_uohm_cm": {"along a": 13.7, "along c": 11.1, "mean": 12.7}, "mean_free_path_nm": 23.0, "Hall_mobility_cm2_V_s": 28.0, "cell_lengths_A": [3.974, 3.974, 6.938]}}, "the_resistivity's_lab_check": "This method missed its lab check. At room temperature the main method differed from the measured phonon-limited resistivities of 10 compounds by a factor of 1.6 on average (7 too low). Studies of one compound can differ by 70%. It differed from 16 less certain values, most of which include defects' resistance, by a factor of 1.9 on average (15 too low)."}, "Hall_coefficient_at_295_K_for_assumed_scattering_1e-10_m3_C": {"r²SCAN": {"equal_mean_free_paths": {"field along a": 3.92, "field along c": 4.07, "mean": 3.97}, "equal_relaxation_times": {"field along a": 7.61, "field along c": 2.74, "mean": 5.99}}, "PBEsol": {"equal_mean_free_paths": {"field along a": 3.89, "field along c": 4.56, "mean": 4.11}, "equal_relaxation_times": {"field along a": 7.05, "field along c": 2.15, "mean": 5.42}}, "LAK": {"equal_mean_free_paths": {"field along a": 4.45, "field along c": 2.5, "mean": 3.8}, "equal_relaxation_times": {"field along a": 7.72, "field along c": 2.4, "mean": 5.94}}, "HSE06": {"equal_mean_free_paths": {"field along a": 4.56, "field along c": 3.13, "mean": 4.09}, "equal_relaxation_times": {"field along a": 7.12, "field along c": 1.7, "mean": 5.31}}, "r²SCAN with spin–orbit coupling": {"equal_mean_free_paths": {"field along a": 4.04, "field along c": 3.88, "mean": 3.98}, "equal_relaxation_times": {"field along a": 7.51, "field along c": 2.36, "mean": 5.79}}}, "its_mean_for_equal_paths": {"sign": "All 5 methods with a value have it positive, though they share that assumption.", "range_across_methods_1e-10_m3_C": 0.31, "as_percent_of_their_mean_size": 7.8}, "from_that_mean": {"r²SCAN": {"sign": "as of holes", "Hall_density_1e22_per_cm3": 1.57, "Hall_density_per_atom": 0.246, "Hall_mobility_for_each_nm_of_path_cm2_V_s": 1.36}, "PBEsol": {"sign": "as of holes", "Hall_density_1e22_per_cm3": 1.52, "Hall_density_per_atom": 0.237, "Hall_mobility_for_each_nm_of_path_cm2_V_s": 1.31}, "LAK": {"sign": "as of holes", "Hall_density_1e22_per_cm3": 1.64, "Hall_density_per_atom": 0.257, "Hall_mobility_for_each_nm_of_path_cm2_V_s": 1.44}, "HSE06": {"sign": "as of holes", "Hall_density_1e22_per_cm3": 1.53, "Hall_density_per_atom": 0.239, "Hall_mobility_for_each_nm_of_path_cm2_V_s": 1.43}, "r²SCAN with spin–orbit coupling": {"sign": "as of holes", "Hall_density_1e22_per_cm3": 1.57, "Hall_density_per_atom": 0.245, "Hall_mobility_for_each_nm_of_path_cm2_V_s": 1.35}}, "by_band_in_r²SCAN_for_equal_paths": {"about": "The bands near the Fermi level, upwards in energy, but for those with next to no part. Two that a screw axis sticks together on a face of the zone count as one.", "bands": [{"percent_of_the_conductivity": 7.0, "part_of_the_mean_Hall_coefficient_1e-10_m3_C": 3.88}, {"percent_of_the_conductivity": 49.0, "part_of_the_mean_Hall_coefficient_1e-10_m3_C": 7.75}, {"percent_of_the_conductivity": 41.6, "part_of_the_mean_Hall_coefficient_1e-10_m3_C": -6.1}, {"percent_of_the_conductivity": 2.3, "part_of_the_mean_Hall_coefficient_1e-10_m3_C": -1.56}]}, "magnetoresistance": {"about": "The rise of the resistivity in a field, in % and to no finer than 0.001, for equal paths. It depends only on the field times the path. A mean is over fields and currents along x, y and z. These values have no lab check.", "transverse_mean": {"r²SCAN": {"100 T nm": 2.8, "1000 T nm": 62.0}, "PBEsol": {"100 T nm": 2.5, "1000 T nm": 60.0}, "LAK": {"100 T nm": 3.1, "1000 T nm": 64.0}, "HSE06": {"100 T nm": 2.8, "1000 T nm": 61.0}, "r²SCAN with spin–orbit coupling": {"100 T nm": 2.6, "1000 T nm": 61.0}}, "longitudinal_mean": {"r²SCAN": {"100 T nm": 0.73, "1000 T nm": 17.0}, "PBEsol": {"100 T nm": 0.67, "1000 T nm": 16.0}, "LAK": {"100 T nm": 0.8, "1000 T nm": 18.0}, "HSE06": {"100 T nm": 0.75, "1000 T nm": 17.0}, "r²SCAN with spin–orbit coupling": {"100 T nm": 0.69, "1000 T nm": 17.0}}, "in_r²SCAN_at_100_T_nm": {"field along x": {"current along x": 0.92, "current along y": 3.5, "current along z": 1.5}, "field along y": {"current along x": 3.5, "current along y": 0.92, "current along z": 1.5}, "field along z": {"current along x": 3.4, "current along y": 3.4, "current along z": 0.37}}}, "Fermi_surface": {"r²SCAN": {"rho_lambda_1e-16_ohm_m2": {"along a": 30.9, "along c": 26.3, "mean": 29.2}, "mean_speed_1e5_m_s": 7.48, "ballistic_conductance_1e15_S_m2": {"(001)": 0.277, "(100)": 0.245, "(110)": 0.257, "(101)": 0.252, "(111)": 0.252}}, "PBEsol": {"rho_lambda_1e-16_ohm_m2": {"along a": 34.1, "along c": 27.1, "mean": 31.4}, "mean_speed_1e5_m_s": 7.01, "ballistic_conductance_1e15_S_m2": {"(001)": 0.264, "(100)": 0.224, "(110)": 0.235, "(101)": 0.234, "(111)": 0.231}}, "LAK": {"rho_lambda_1e-16_ohm_m2": {"along a": 27.2, "along c": 25.1, "mean": 26.5}, "mean_speed_1e5_m_s": 7.65, "ballistic_conductance_1e15_S_m2": {"(001)": 0.296, "(100)": 0.275, "(110)": 0.288, "(101)": 0.28, "(111)": 0.282}}, "HSE06": {"rho_lambda_1e-16_ohm_m2": {"along a": 29.2, "along c": 27.4, "mean": 28.6}, "mean_speed_1e5_m_s": 8.67, "ballistic_conductance_1e15_S_m2": {"(001)": 0.273, "(100)": 0.256, "(110)": 0.268, "(101)": 0.259, "(111)": 0.261}}, "r²SCAN with spin–orbit coupling": {"rho_lambda_1e-16_ohm_m2": {"along a": 31.5, "along c": 26.2, "mean": 29.5}, "mean_speed_1e5_m_s": 7.38, "ballistic_conductance_1e15_S_m2": {"(001)": 0.276, "(100)": 0.241, "(110)": 0.253, "(101)": 0.25, "(111)": 0.248}}}, "at_0_K": {"Hall_coefficient_1e-10_m3_C": {"r²SCAN": {"equal_mean_free_paths": {"field along a": 4.0, "field along c": 4.25, "mean": 4.08}, "equal_relaxation_times": {"field along a": 7.66, "field along c": 2.79, "mean": 6.04}}}, "largest_change_of_a_component_with_finer_meshes_and_sheets_in_r²SCAN": {"equal_mean_free_paths": {"1e-10_m3_C": 0.024, "percent_of_the_largest_component": 0.6}, "equal_relaxation_times": {"1e-10_m3_C": 0.018, "percent_of_the_largest_component": 0.2}}}, "copper_calculated_likewise": {"Hall_coefficient_at_295_K_1e-10_m3_C": {"with_the_phonons'_scattering": {"r²SCAN": -0.399, "PBEsol": -0.389, "RPBE": -0.477}, "equal_mean_free_paths": {"r²SCAN": -0.357, "PBEsol": -0.358, "LAK": -0.35, "HSE06": -0.375}, "equal_relaxation_times": {"r²SCAN": -0.452, "PBEsol": -0.453, "LAK": -0.444, "HSE06": -0.472}}, "transverse_magnetoresistance_at_100_T_nm_percent": {"r²SCAN": 0.027, "PBEsol": 0.027, "LAK": 0.027, "HSE06": 0.028}}, "structure_in_r²SCAN": {"conventional_cell": {"lengths_A": [3.974, 3.974, 6.9379], "angles_deg": [90.0, 90.0, 90.0]}, "primitive_vectors_A": [[3.974, 0.0, 0.0], [0.0, 3.974, 0.0], [0.0, 0.0, 6.9379]], "fractional_sites": [["Pd", 0.0, 0.0, 0.0], ["Pd", 0.0, 0.5, 0.2956], ["Pd", 0.5, 0.0, 0.2956], ["Pd", 0.0, 0.5, 0.7044], ["Pd", 0.5, 0.0, 0.7044], ["Sn", 0.5, 0.5, 0.0], ["Si", 0.0, 0.0, 0.5]]}, "notes_on_the_results": {"doubts": ["In r²SCAN its bands' parts of the mean Hall coefficient for equal paths nearly cancel, so unequal scattering could change even its sign."]}, "run_times": ["r²SCAN relaxation of the crystal, with a search for lower electronic states, in our DFT code (7 atoms): 39 s on 32 vCPUs (AMD EPYC).", "r²SCAN Fermi sheets at 295 K, with their orbits in a magnetic field, in our DFT code (7 atoms): 240 s on 16 vCPUs (Intel Xeon).", "r²SCAN Fermi sheets at 0 K, with their orbits in a magnetic field, in our DFT code, 2 runs (7 atoms): 12 to 32 s each on 16 vCPUs (AMD EPYC, AMD EPYC 9R45).", "PBEsol Fermi sheets at 295 K, with their orbits in a magnetic field, in our DFT code (7 atoms): 150 s on 16 vCPUs (AMD EPYC 9755).", "LAK Fermi sheets at 295 K, with their orbits in a magnetic field, in our DFT code (7 atoms): 98 s on 16 vCPUs (AMD EPYC).", "HSE06 Fermi sheets at 295 K, with their orbits in a magnetic field, in our DFT code (7 atoms): 179 s on 16 vCPUs (AMD EPYC 9755).", "r²SCAN with spin–orbit coupling Fermi sheets at 295 K, with their orbits in a magnetic field, in our DFT code (7 atoms): 148 s on 16 vCPUs (AMD EPYC 9755).", "r²SCAN phonons and their Hall coefficient, in our DFT code (7 atoms): 2,286 s on 32 vCPUs (Intel Xeon)."]}